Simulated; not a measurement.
{"formula": "Li2O2", "space_group": "R3m", "property": "refractive index and optical absorption", "method": {"name": "r²SCAN by independent particles, moved to HSE06's gap, without excitons, local fields, phonons or spin–orbit coupling", "program": "dft", "known_error": "In our tests on 54 crystals with direct gaps over 1.2 eV, it missed the refractive index measured below the gap by 3% on average, while Abbe numbers were about a quarter too high, and absorption near the edge was often only half the measured."}, "notes": ["Local fields, which are strong in an O–O pair, would lower the index most along its bond, and can halve the birefringence.", "Coordinates of k are in the reciprocal axes of the conventional cell.", "The remaining notes are on the crystal's structure and ground state.", "The gap in r²SCAN is typically 20 to 30% too narrow, by our tests."], "caution": "The crystal's structure or ground state is in some doubt; see the notes after the results.", "values": {"refractive_index_at_long_wavelengths": 1.65, "electronic_permittivity": 2.73, "refractive_index_at_589_nm": 1.67, "refractive_index_at_589_nm_by_polarisation": {"across c": 1.54, "along c": 1.92}, "birefringence_at_long_wavelengths": 0.369, "birefringence_at_589_nm": 0.388, "abbe_number": 43, "onset_of_direct_absorption_at_1_per_μm_eV": 4.2, "onset_above_band_gap_eV": 0.03, "onset_of_direct_absorption_at_10_per_μm_eV": 6.34, "direct_absorption_at_589_nm_per_μm": 0, "efficiency_of_an_ideal_solar_cell_0.5_μm_thick_by_direct_absorption_percent": 0.0}, "structure": {"cell": {"a": 3.085, "c": 11.797}, "sites": [["Li", "3a", 0, 0, 0], ["Li", "3a", 0, 0, 0.182], ["O", "3a", 0, 0, 0.4458], ["O", "3a", 0, 0, 0.5758]], "relaxed_in": "r²SCAN", "starting_structure": "a calculated one from the Alexandria database"}, "ground_state": {"method": "r²SCAN", "program": "dft", "energy_above_hull_meV_per_atom": 74, "magnetic_order": "none"}, "notes_on_the_results": {"notes": ["Every transition is moved up by 1.59 eV, which makes the least direct gap 4.18 eV, as in HSE06. That is also its band gap.", "The transition across r²SCAN's least direct gap, at the zone-boundary point k = (0, 0, 1.5), is weak: its Kane energy 2|p|²/m is 0.43 eV, as a mean over polarisations (0.65 across c and 0.00 along c). That is summed over the 2 transitions within about 0.03 eV of the lowest. No transition at that point up to 3.0 eV higher has a mean Kane energy of 1 eV.", "Some polarisation reaches 1 per μm at 4.18 eV, and at 4.71 eV all of them do, a spread of 0.52 eV. By axis, it is first reached at 4.18 eV across c and 4.71 eV along c.", "Up to 11 eV, the mean ε₂, smoothed by 0.1 eV, has peaks of 1.8 at 7.1 eV and 4.2 at 10.2 eV.", "The onsets share the error of HSE06's gap. In our tests on crystals other than halides to which it gave 4 to 6 eV, HSE06 missed 14 measured band gaps by 0.4 eV on average, nearly always too narrow, and 28 edges of absorption by as much, either way.", "The remaining notes are on the crystal's structure and ground state.", "The crystal lies 74 meV per atom above another structure of this formula, one from the Materials Project in space group P6_3/mmc."]}, "run_times": {"this_property": ["HSE06 single point with band energies, 2 runs (4 atoms, 320 k-points, bands at 1 k-point): 5 to 7 s each on 16 vCPUs (AMD EPYC).", "r²SCAN single point with independent-particle optics (4 atoms, 675 k-points, 19 bands, k·p interpolation between the k-points): 9 s on 4 vCPUs (Intel Xeon).", "r²SCAN single point with independent-particle optics (4 atoms, 675 k-points, 1 k-point for the optics, 7 empty bands): 4 s on 4 vCPUs (Intel Xeon).", "Together these used 4.1 vCPU-minutes."]}}